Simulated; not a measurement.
{"formula": "CdSiN2", "space_group": "I-42d", "property": "spin–orbit splittings at the band edges", "method": {"name": "r²SCAN with spin–orbit coupling", "program": "dft", "known_error": "In our tests on 11 semiconductors with no atom heavier than tellurium, r²SCAN's split-off energies were typically 5% under the measured ones (in Carrier and Wei, arXiv:cond-mat/0403409), while its gaps are usually too narrow, and its spin splittings have had only one test against measurement (Sakano et al., arXiv:1205.3005)."}, "notes": ["The bands, and so the gap, were made self-consistent with spin–orbit coupling, with no atom moved.", "Coordinates of k are in the reciprocal axes of the conventional cell.", "The remaining notes are on the crystal's structure and ground state.", "The gap in r²SCAN is typically 20 to 30% too narrow, by our tests."], "structure": {"cell": {"a": 4.801, "c": 8.165}, "sites": [["Cd", "4a", 0, 0, 0], ["Si", "4b", 0, 0, 0.5], ["N", "8d", 0.3429, 0.25, 0.125]], "relaxed_in": "r²SCAN", "starting_structure": "a calculated one from the Alexandria database"}, "values": {"r²SCAN_gap_without_the_coupling_eV": 2.18, "r²SCAN_gap_with_the_coupling_eV": 2.18, "valence_top_at": "near k = (0.31, 0, 1)", "conduction_bottom_at": "Γ", "valence_spin_splitting_meV": 8, "conduction_spin_splitting_meV": 0, "conduction_spin_splitting_coefficient_α_eV_Å": "under 0.05"}, "ground_state": {"method": "r²SCAN", "program": "dft", "energy_above_hull_meV_per_atom": 23, "magnetic_order": "none"}, "notes_on_the_results": {"notes": ["Without the coupling, neither edge is a threefold level that lies clear of the other bands, so no split-off energy is given.", "Spins at the valence edge: the band's two branches lie 7.6 meV apart. The edge is a valley away from the k-points at which time reversal makes them meet, so it has no Rashba coefficient. Of such points the band comes nearest to the edge at the zone-boundary point k = (0.5, 0, 0.5), 131 meV lower, near which its branches part by 2αk, with α of 0.12 eV Å roughly along [1 0 1] and next to nothing across it.", "Spins at the conduction edge: the band's two branches lie within 1 meV of each other. Near Γ they have no splitting that is linear in k, or one with a coefficient under 0.05 eV Å.", "The remaining notes are on the crystal's structure and ground state.", "Another structure of this formula, one from the Materials Project in space group Pna2_1, lies 6 meV per atom below the crystal."]}, "run_times": {"this_property": ["r²SCAN+SOC single point with band energies (8 atoms, 5×5×5 k-mesh, with a search for the band edges): 16 s on 16 vCPUs (AMD EPYC)."]}}